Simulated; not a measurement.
{"formula": "Ti3Co4Ge4", "space_group": "Immm", "property": "plasma frequency and Fermi velocity", "method": {"name": "r²SCAN", "program": "The DFT code and BoltzTraP2 26.3.1", "known_error": "In our tests on 28 metals, its plasma frequencies missed the measured ones by 13% in the median and were mostly too high, most of all in the magnets Fe and FeSn, at 1.7 and 2.6 times the measured."}, "notes": ["BoltzTraP2 interpolated the bands from 4148 irreducible k-points. The sums over the Fermi surface are at 300 K, without spin–orbit coupling, averaged over magnetic domains. The plasma frequency is Drude's, unscreened. All electrons are taken to have one mean free path λ, which isn't calculated. Correlations that make electrons heavier are left out.", "These are the figures of the magnetic order that is given, and can change much with that order.", "The remaining notes are on the crystal's structure and ground state.", "r²SCAN puts the magnetic metals Cr, Fe and Co too low in energy beside many of their compounds, so one that has been made can seem unstable, most of all where that element is among its competing phases.", "r²SCAN can give a metal moments that are too large, or that the real one lacks, and can choose the wrong order."], "structure": {"cell": {"a": 3.74, "b": 6.471, "c": 12.446}, "sites": [["Ti", "2a", 0, 0, 0], ["Ti", "4j", 0.5, 0, 0.3727], ["Co", "8l", 0, 0.3006, 0.323], ["Ge", "4h", 0, 0.199, 0.5], ["Ge", "4i", 0, 0, 0.2171]], "relaxed_in": "r²SCAN", "starting_structure": "a calculated one from the Alexandria database"}, "values": {"plasma_frequency_eV": 1.36, "rms_fermi_velocity_1e5_m_per_s": 1.53, "resistivity_times_mean_free_path_1e-16_ohm_m2": 44.3, "lowest_plasma_frequency_eV": 0.77, "highest_plasma_frequency_eV": 1.79, "resistivity_times_mean_free_path_along_best_axis_1e-16_ohm_m2": 27.5, "resistivity_times_mean_free_path_along_worst_axis_1e-16_ohm_m2": 120}, "ground_state": {"method": "r²SCAN", "program": "dft", "energy_above_hull_meV_per_atom": 53, "magnetic_order": "antiferromagnetic"}, "notes_on_the_results": {"notes": ["The plasma frequency is 1.79 eV along a, 1.33 along b and 0.77 along c, with a root mean square of 1.36. On their own k-mesh, these sums have 0.42 states per eV and atom at the Fermi level.", "The resistivity times λ is 27.5 × 10⁻¹⁶ Ω m² along a, 43.6 along b and 120 along c, with a harmonic mean of 44.3."]}, "run_times": {"this_property": ["r²SCAN single point with band energies, 23 runs (22 atoms, 384 k-points, spin-polarised): from 1.9 min (bands at 88 k-points) to 3.4 min (bands at 320 k-points) on 16 vCPUs (AMD EPYC), summing to 59 min.", "BoltzTraP2, band interpolation and Boltzmann transport, 4 runs (22 atoms, 22 bands): from 4 s (88 irreducible k-points) to 12 s (1,385 irreducible k-points) on 4 vCPUs (Intel Xeon), summing to 26 s.", "BoltzTraP2, band interpolation and Boltzmann transport (22 atoms, 22 bands, 4,148 irreducible k-points): 84 s on 32 vCPUs (AMD EPYC).", "Together these used 16 vCPU-hours."]}}